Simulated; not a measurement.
{"property": "binding of a point defect to a dislocation", "host": "SiC", "host_structure": "4H", "dislocation": "Frank partial of vacancy type", "burgers_vector": "1/4[0001], 2.52 Å long", "line": "⟨11-20⟩", "fault_plane": "(0001)", "core": "Si core", "form": "a bonding that a classical potential proposed, split or spread over 6 Å", "defect": "Sn in place of Si", "series": ["Substitutes for Si, and its vacancy, at the Frank partial of vacancy type (Si core) in 4H-SiC, by defect", "Sn in place of Si at the dislocations of 4H-SiC, by dislocation"], "definition": "The defect's energy in the perfect crystal less that at its best place found at the core, each over the same cell without it, so that a positive value means attraction. The defect is defined by the atoms added and removed, and may take any shape. The main value has the Fermi level at the middle of each method's own gap, and on each side the charge that HSE06 makes stable there, among those found. The cores' own bands keep their filling.", "cell": "A periodic cell of 720 atoms, 12.3 Å long along the line, has two straight dislocations of opposite sign, joined by a ribbon of Frank stacking fault. Each lies 16 Å from the nearest other, and the cell was strained to cancel its mean stress, except along the line. The two cores are chemically unlike. One dislocation takes the defect.", "method": "Plane-wave PAW DFT in our DFT code, at 0 K, with no vibrations or spin–orbit coupling. Every run has a cutoff of 330 eV (the middle of its fade, and below the program's default for many elements) and Gaussian smearing of 0.01 eV. r²SCAN relaxed the structures, at its own lattice. The values in HSE06 and a dielectric-dependent r²SCAN hybrid (15.1% exact exchange, which is 1/ε∞ in r²SCAN) are single points on those. Each supercell's energy follows our DFT code's search for lower electronic states, magnetic ones included. The reference is a perfect supercell of 768 atoms with the same length along the line. Forces are under 0.02 eV/Å, at the k-point (¼, ¼, ¼). Charged cells have Kumagai and Oba's correction, with r²SCAN's static permittivity (a mean of 10.0), and the two cells are aligned by the potential at the atoms farthest from the cores. A charge counts only where our own test finds its carriers bound to the defect, and not spread through the cell or along a core. A carrier that only a hybrid's own relaxation would trap is missed.", "search": "At the core the learned potential PET-MAD made 58 relaxations, from unlike sites and from random leaps. At each charge of the main search another learned potential relaxed 38 starts. DFT relaxed 20 structures: the lowest of those and some sites picked for their strain or bonding, and at other charges its own lowest and some with a bond opened. The perfect crystal was searched likewise, with 6 in DFT.", "known_errors": "This kind of calculation missed its small check against measurements. In Si, r²SCAN binds neutral O 44% and neutral B 90% more strongly than measured, and neutral Au 53% more weakly, though measurements average over sites. A weaker check of sites, mostly against images of nitride alloys, passed with 9 of 10: in eight cases in GaN, AlN and diamond (four from one experiment) r²SCAN puts the solute on the observed side of the core, as its size alone would, and in GaN it picks the dislocation that gathers more Al, but not the one that gathers more Mg. Binding energies in other hosts, and the charge levels, are unchecked. In 15 repeats, a cell with 1.8 times the atoms changed r²SCAN's binding by 0.025 eV (3%) on average, and by up to 0.08 eV (20%) for a charged dopant in GaAs. In 5, a longer line changed it by 0.016 eV (1%) on average. In 29 random cases, two searches from different seeds, one twice as wide and neither with exchanges of atoms, gave main values within 0.05 eV in 25. For a vacancy and an interstitial in SiC they differed by 0.6 and 0.7 eV (19 and 66%). In 6 cases the energy at some charge differed by over 0.1 eV, so the other charges and the levels are less sure. On 67 bindings in 14 semiconductors, r²SCAN in VASP differed by 0.024 eV (2%) on average, and at most by 0.18 eV (43%), for Cu in InP. That leaves out five in which VASP ended in another spin state, and those in which it gave no value. In 58 tests of r²SCAN, PBEsol and RPBE on small cells, these settings gave forces within 0.5% of those at 600 eV with the default cores.", "charge": {"at_the_core": 0, "in_the_perfect_crystal": 0}, "binding_energy_eV": {"r²SCAN": 1.38, "HSE06": 1.36, "dielectric-dependent r²SCAN hybrid": 1.39}, "agreement": "All find attraction. They span 0.03 eV, or 2% of their mean size.", "by_charge": {"+2": {"r²SCAN at the core": "4 C at 2.14–2.52 Å, 0.0 μB", "r²SCAN in the perfect crystal": "leaves holes in a band"}, "+1": {"r²SCAN at the core": "4 C at 2.14–2.25 Å, 1.0 μB", "r²SCAN in the perfect crystal": "not calculated"}, "0": {"r²SCAN at the core": "4 C at 2.14–2.20 Å, 0.0 μB", "r²SCAN in the perfect crystal": "4 C at 2.09 Å, 0.0 μB", "binding_eV": {"r²SCAN": 1.38, "HSE06": 1.36}}, "−2": {"r²SCAN at the core": "leaves electrons in a band", "r²SCAN in the perfect crystal": "leaves electrons in a band"}}, "charge_levels": {"about": "Transitions between the charges that count, in eV above the perfect crystal's valence edge, so with no shallow, hydrogen-like ones. HSE06 has only the charges that r²SCAN makes stable, or nearly so, in or near its gap, at the core or in the crystal. The core's are given only within the window in which the clean core stays neutral, as judged by the clean array's bands and by opening a bond to trap two carriers.", "r²SCAN": {"crystal's_gap": 2.61, "in_the_perfect_crystal": "none found", "window": [0.57, 1.74], "at_the_core": "none found", "binding_eV_with_the_Fermi_level_at_the_window's_ends": [1.38, 1.38]}, "HSE06": {"crystal's_gap": 3.14, "in_the_perfect_crystal": "none found", "window": [0.59, 2.27], "at_the_core": {"+2/0": 0.88}, "binding_eV_with_the_Fermi_level_at_the_window's_ends": [1.93, 1.36]}}, "by_place": {"about": "r²SCAN's binding at each unlike place that it relaxed, with the charge 0 there and in the perfect crystal. The crystal has hexagonal and cubic sites, and the reference is the lower, so a place of the other sort includes their difference.", "columns": ["x from the core's middle (Å)", "y", "the clean site's volume (% over the crystal's)", "nearest atoms", "binding (eV)"], "rows": [[1.9, 0.8, 13.7, "4 C at 2.14–2.20 Å", 1.38], [2.8, -1.9, 13.1, "4 C at 2.13–2.21 Å", 1.33], [-0.9, 1.5, 11.2, "3 C + 1 Si at 2.08–2.59 Å", 0.57], [-1.0, -0.8, 12.9, "3 C + 1 Si at 2.09–2.39 Å", 0.12], [0.3, -2.5, 15.4, "3 C + 1 Si at 2.08–2.40 Å", 0.0], [-8.5, -8.2, 0.4, "4 C at 2.08–2.09 Å", -0.09, "between the dislocations"], [-1.4, -5.4, -5.7, "4 C at 2.04–2.08 Å", -0.71]]}, "structures_in_r²SCAN": {"about": "Of the main states. Atoms are given in Å from the guest, with z along the line, and at the core y normal to (0001). The crystal's nearest neighbours are 1.89 Å apart. A Löwdin charge depends on its basis, and suits only a comparison of the two places.", "clean_core": {"period_ang": 3.08, "in_6.16_ang_of_line": {"rings_of_3_4_5_or_7_atoms": {"5": 6, "7": 10}, "atoms_without_their_four_usual_neighbours": {"Si bonded to 3 C and 1 Si": 8}}, "shortest_and_longest_bonds_ang": {"Si–C": [1.82, 2.07], "Si–Si": [2.26, 2.51]}, "least_and_greatest_bond_angle_deg": [85, 136]}, "at_the_core": {"ang_from_the_core's_middle": 2.0, "side": "away from the extra half-plane (stretched)", "clean_site's_Voronoi_volume_percent_over_the_crystal's": 13.7, "clean_site's_neighbours": {"C": 4}, "electron's_potential_energy_at_the_clean_site_over_the_far_atoms'_eV": -0.33, "nearest_atoms": "4 C at 2.14–2.20 Å", "ang_off_its_site": 0.05, "host_atoms_that_moved_over_0.3_bonds": 0, "Lowdin_charge_e": 1.02, "moment_added_to_the_cell_muB": 0.0, "atoms": ["Sn 0.00 0.00 0.00", "C 1.01 -0.88 -1.67", "C -2.14 -0.01 -0.16", "C 1.01 -0.87 1.71", "C 0.22 2.19 0.08", "Si 0.06 0.00 3.11", "Si 0.06 0.00 -3.12", "Si -2.75 0.80 1.40", "Si 2.84 -0.17 -1.51", "Si 2.05 2.55 0.09", "Si 2.85 -0.17 1.61", "Si -0.61 2.87 -1.46", "Si -2.72 0.79 -1.78", "Si -0.61 2.87 1.64"]}, "in_the_perfect_crystal": {"nearest_atoms": "4 C at 2.09 Å", "ang_off_its_site": 0.0, "host_atoms_that_moved_over_0.3_bonds": 0, "Lowdin_charge_e": 1.09, "moment_added_to_the_cell_muB": 0.0, "relaxation_volume_from_the_cell's_pressure_ang3": 9.6, "atoms": ["Sn 0.00 0.00 0.00", "C -0.99 -0.70 -1.70", "C -0.99 -0.70 1.70", "C 1.97 -0.70 0.00", "C 0.00 2.09 0.00", "Si -0.02 -0.01 3.12", "Si -0.02 -0.01 -3.12", "Si 2.71 -0.01 1.55", "Si 2.71 -0.01 -1.55", "Si -2.70 -0.01 1.57", "Si -2.70 -0.01 -1.57", "Si 1.80 2.56 0.00", "Si -0.90 2.57 1.56", "Si -0.90 2.57 -1.56", "Si 1.81 -2.56 0.00", "Si -0.91 -2.56 -1.57", "Si -0.91 -2.56 1.57"]}}, "run_times": ["r²SCAN relaxation of the host alone in the dipole's cell, with a search for lower electronic states, in our DFT code (720 atoms): 504 s on 16 vCPUs (AMD EPYC).", "a search of a defect's sites and shapes, with the learned potential PET-MAD, 2 runs (720 to 768 atoms): 221 to 223 s each on 16 vCPUs (AMD EPYC).", "r²SCAN relaxation of the defect in the dipole's cell, with a search for lower electronic states, in our DFT code, 20 runs (720 atoms): 24 to 218 s each on one H100.", "relaxations with a learned potential, and not DFT, 7 runs (720 to 768 atoms): 5 to 23 s each on one shared H100.", "r²SCAN relaxation of the host after the guest has left, in the dipole's cell, with a search for lower electronic states, in our DFT code (720 atoms): 29 s on one H100.", "HSE06 single point of the defect in the dipole's cell, with a search for lower electronic states, in our DFT code, 3 runs (720 atoms): 42 to 46 s each on one H100.", "HSE06 single point of the host alone in the dipole's cell, with a search for lower electronic states, in our DFT code (720 atoms): 39 s on one H200.", "r²SCAN relaxation of carriers that the clean core traps, in the dipole's cell, with a search for lower electronic states, in our DFT code, 2 runs (720 atoms): 547 to 781 s each on 16 vCPUs (AMD EPYC).", "HSE06 single point of carriers that the clean core traps, in the dipole's cell, with a search for lower electronic states, in our DFT code (720 atoms): 39 s on one H200.", "dielectric-dependent r²SCAN hybrid single point of the defect in the dipole's cell, with a search for lower electronic states, in our DFT code (720 atoms): 59 s on one H100.", "dielectric-dependent r²SCAN hybrid single point of the host alone in the dipole's cell, with a search for lower electronic states, in our DFT code (720 atoms): 57 s on one H200.", "r²SCAN relaxation of the host alone in the perfect supercell, with a search for lower electronic states, in our DFT code (768 atoms): 617 s on 16 vCPUs (AMD EPYC).", "r²SCAN relaxation of the defect in the perfect supercell, with a search for lower electronic states, in our DFT code, 6 runs (768 atoms): 26 to 32 s each on one H100.", "HSE06 single point of the defect in the perfect supercell, with a search for lower electronic states, in our DFT code (768 atoms): 48 s on one H100.", "HSE06 single point of the host alone in the perfect supercell, with a search for lower electronic states, in our DFT code (768 atoms): 44 s on one H200.", "dielectric-dependent r²SCAN hybrid single point of the defect in the perfect supercell, with a search for lower electronic states, in our DFT code (768 atoms): 67 s on one H100.", "dielectric-dependent r²SCAN hybrid single point of the host alone in the perfect supercell, with a search for lower electronic states, in our DFT code (768 atoms): 69 s on one H200."]}